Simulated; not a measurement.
{"formula": "ScNpO4", "space_group": "Cmmm", "property": "relaxed structure and formation energy", "method": {"name": "r²SCAN+U (U = 1 eV on Np)", "program": "dft", "known_error": "On 18 oxides and halides of Np and Pu in our tests, each left out of the fit of its elements' energies, it missed measured formation enthalpies by 0.04 eV per atom on average, but, partly against estimated enthalpies, it put some halides 0.05 to 0.27 too low."}, "notes": ["A learned potential took the relaxation's first steps, and DFT finished it. No distortion of lower symmetry was looked for, except any that an order of spins or orbitals brings, so the crystal may be unstable against one.", "The values with spin–orbit coupling rest on a further run, with no atom moved and the spins started along c. All the others leave it out.", "The hull is built from a list of measured and predicted phases of these elements, in the same method. Most of those were relaxed by a learned potential and then loosely by DFT, which in a few left the potential's cell as it was.", "The energies of the metals with a U, and of O₂, F₂ and Cl₂, each have a shift that is fitted to measured formation enthalpies.", "A label such as O1 counts that element's sites, in the structure's order.", "The formation energy is relative to hcp Sc (ferromagnetic in r²SCAN, unlike the real metal; the moments lower that metal by about 40 meV per Sc atom), Np's fitted energy and O₂'s fitted energy.", "The moments on neptunium are the spins alone, without the orbital moment, which opposes the spin and is usually as large or larger. The real moments on neptunium, and their order, may be quite different, or they may vanish.", "Neptunium has no stable isotope, so this crystal is radioactive.", "Its gap is called direct or indirect in the zone of the magnetic cell, which is twice as large as the crystal's primitive cell and folds its bands.", "The formation energy isn't corrected for spin–orbit coupling.", "In our tests on NpO₂ and PuO₂, the gap in r²SCAN+U was 0.9 to 1.4 eV too narrow (against the measured gaps in McCleskey et al., J. Appl. Phys. 113, 013515, 2013).", "With spin–orbit coupling a gap in r²SCAN+U is usually too narrow, so it needn't be nearer the real one than the gap without.", "r²SCAN+U can choose the wrong magnetic order, or give one to a crystal that really has none."], "caution": "Some of these results are doubtful; see the notes after them.", "values": {"formation_energy_eV_per_atom": -3.487, "energy_above_hull_meV_per_atom": 48, "band_gap_eV": 1.69, "gap_is_direct": false, "least_direct_gap_eV": 1.77, "density_g_per_cm3": 7.19, "volume_Å3_per_atom": 13.31, "magnetic_order": "antiferromagnetic", "kind_of_order_is_decided_in_this_method": true, "net_moment_μB_per_formula_unit": 0.0, "band_gap_with_spin_orbit_eV": 1.55, "dimensions_of_bonding": 3, "is_polar": false, "nearest_neighbours_Å": {"Np–O": 2.06, "Sc–O": 2.08}, "neighbours": {"Sc": "6 O (2 at 2.08 and 4 at 2.17 Å) [ScO₆ octahedron, angles 74 to 106°]", "Np": "6 O (2 at 2.06 and 4 at 2.19 Å) [NpO₆ octahedron, angles 76 to 104°]", "O1": "1 Np at 2.06 Å and 2 Sc at 2.17 Å", "O2": "1 Sc at 2.08 Å and 2 Np at 2.19 Å"}, "shortest_distances_of_other_pairs_Å": {"Sc–Sc": 3.46, "Np–Np": 3.46, "Sc–Np": 3.79}, "lowest_mixture_of_other_formulas": [{"formula": "Sc2NpO6", "space_group": "P4_2/mnm", "share_of_atoms": 0.75, "formation_energy_eV_per_atom": -3.494, "structure_is_from": "Alexandria"}, {"formula": "NpO2", "space_group": "Fm-3m", "share_of_atoms": 0.25, "formation_energy_eV_per_atom": -3.662, "structure_is_from": "the Materials Project"}], "energy_above_that_mixture_meV_per_atom": 48}, "structure": {"cell": {"a": 6.746, "b": 6.852, "c": 3.455}, "sites": [["Sc", "2a", 0, 0, 0], ["Np", "2c", 0.5, 0, 0.5], ["O", "4h", 0.1942, 0, 0.5], ["O", "4i", 0, 0.3036, 0]], "relaxed_in": "r²SCAN+U (U = 1 eV on Np)", "before_relaxation": {"source": "a calculated one from the Alexandria database", "space_group": "Cmmm", "cell": {"a": 6.821, "b": 6.933, "c": 3.431}, "sites": [["Sc", "2a", 0, 0, 0], ["Np", "2c", 0.5, 0, 0.5], ["O", "4h", 0.1952, 0, 0.5], ["O", "4i", 0, 0.305, 0]]}}, "notes_on_the_results": {"notes": ["Through its 6 O, Sc shares edges with 2 Sc, and corners with 8 Np. Through its 6 O, Np shares edges with 2 Np, and corners with 8 Sc.", "Another structure of this formula, one built by analogy with a form of ScPaO₄, in space group Fddd, lies 12 meV per atom below the crystal. That structure has a formation energy of −3.500 eV per atom and 11.7 Å³ per atom, and is listed with 12 atoms in its primitive cell. On its own mesh of k-points, that structure's gap is 1.3 eV in r²SCAN+U (a full calculation may find another magnetic order, and a gap that differs by about 1 eV).", "An order of the f orbitals strains the crystal by up to 1.1% and shifts atoms by up to 0.04 Å, which is averaged out in the structure that is given. Before that averaging, Np has 6 O (2 at 2.06, 2 at 2.15 and 2 at 2.23 Å).", "Occupations of the f shells' natural orbitals, out of 1 for each spin, with U = 1 eV on Np: Np, majority 0.99, 0.98, 0.36, 0.27, 0.15, 0.09 × 2 and minority 0.22, 0.18, 0.13, 0.08, 0.07, 0.05, 0.01. These 5f orbitals are found without spin–orbit coupling, which would mix them, so the real states are combinations of them.", "The electrons with a U may settle in several states, and this is the lowest that a search found in this cell. The orbitals with a U have less symmetry than the starting structure, and the atoms were free to follow. An order of f orbitals can distort a crystal far more here than it really does."]}, "run_times": {"relaxation_and_ground_state": ["The learned potential PET-OMat, first guess at the structure, which DFT may not use (6 atoms): 10 s on 4 vCPUs (Intel Xeon).", "r²SCAN+U single point, 18 runs: from 10 s (6 atoms, 64 k-points, light settings) to 2.2 min (6 atoms, 128 k-points, spin-polarised) on 4 vCPUs (Intel Xeon), summing to 16 min.", "r²SCAN+U search for the lowest filling of the orbitals, 3 runs (spin-polarised, light settings): from 35 s (12 atoms, 18 k-points) to 2.9 min (6 atoms, 45 k-points) on 4 vCPUs (Intel Xeon), summing to 4.5 min.", "r²SCAN+U relaxation (6 atoms, 128 k-points, spin-polarised, 10 steps): 8.2 min on 4 vCPUs (Intel Xeon).", "r²SCAN+U relaxation, 4 runs (spin-polarised): from 1.7 min (6 atoms, 112 k-points, 10 steps) to 3.1 min (12 atoms, 224 k-points, 4 steps) on 16 vCPUs (Intel Xeon), summing to 8.3 min.", "r²SCAN+U single point with band energies, 2 runs (12 atoms, 224 k-points, spin-polarised): 46 s (bands at 51 k-points) and 85 s (bands at 212 k-points) on 16 vCPUs (Intel Xeon).", "r²SCAN+U single point with band energies (12 atoms, 32 k-points, bands at 14 k-points, spin-polarised): 52 s on 4 vCPUs (Intel Xeon).", "r²SCAN+U+SOC single point with band energies, 2 runs (12 atoms, 32 k-points): 88 s (bands at 14 k-points) and 6.0 min (with a search for the band edges over many further k-points) on 16 vCPUs (Intel Xeon).", "Together these used 6.8 vCPU-hours."]}}